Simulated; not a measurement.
{"formula": "Ba2YFeO6", "space_group": "Fm-3m", "property": "lattice thermal conductivity", "of": {"temperature_K": 600}, "method": {"name": "the phonons' Boltzmann equation with three-phonon, four-phonon and isotope scattering but none by spins, and wave-like tunnelling between branches, on forces from r²SCAN+U", "program": "The DFT code, phono3py 4.13 and FourPhonon 1.3, with our own scripts for the force constants", "known_error": "In our test of r²SCAN near 300 K on 44 crystals that are bonded in three dimensions, it lay typically 13% above single crystals' measured values and 50% above polycrystals', and one in ten was off by a factor of 2. None of those was a metal or a magnet, or held hydrogen."}, "notes": ["The crystal is taken as perfectly ordered, and any mixing of its elements on one kind of site, as in a solid solution, would usually lower the conductivity, and greatly if their masses differ widely.", "The conductivity is a mean over directions, for the perfect lattice as it is at 0 K, whether or not that survives to this temperature.", "The force constants were fitted to the forces in 26 randomly displaced supercells, with Born charges found by perturbation theory with PBEsol+U, on the crystal as relaxed in that, with a U of 3.5 eV on Fe.", "The strongest bonds set the cubic forces' share, which says little of a loosely held atom.", "The carriers' medians are weighted by the heat that each mode carries, and that of the free path needn't be the product of the other two. These medians follow whichever modes still carry the heat, so more scattering can raise them.", "Branches are counted from the lowest at each wavevector.", "The phonons' mesh has 729 wavevectors, and a listed mode's share of the heat is that of all its equivalent wavevectors together. The modes nearest Γ also stand for the longer waves that the mesh misses, so their shares, and those of the lowest frequencies, depend on the mesh. The four-phonon rates are sampled at random, so the lifetime and share of a mode that is scattered mostly that way can be far off.", "Tunnelling between branches is in the conductivity, and is left out of the shares of the heat and of the medians.", "The heat capacity and the diffusivity too are the vibrations' alone.", "Wavevectors q are in the reciprocal axes of the conventional cell.", "The remaining notes are on the crystal's structure and ground state.", "In our tests on oxides, the gap in r²SCAN with a U missed measured ones by 0.5 eV on average, and was about as often too wide as too narrow.", "r²SCAN+U can choose the wrong magnetic order, or give one to a crystal that really has none."], "caution": "The crystal's structure or ground state is in some doubt; see the notes after the results.", "structure": {"cell": {"a": 8.201}, "sites": [["Ba", "8c", 0.25, 0.25, 0.25], ["Y", "4a", 0, 0, 0], ["Fe", "4b", 0.5, 0.5, 0.5], ["O", "24e", 0.2708, 0, 0]], "relaxed_in": "r²SCAN+U (U = 2.5 eV on Fe)", "starting_structure": "a calculated one from the Alexandria database"}, "values": {"conductivity_W_per_m_K": 3.7, "isotopically_pure_conductivity_W_per_m_K": 3.7, "conductivity_in_100_nm_grains_W_per_m_K": 2.9, "frequency_below_which_heat_is_carried_in_100_nm_grains_cm-1": {"50%": 86, "90%": 269}, "percent_of_heat_by_the_lowest_three_branches_in_100_nm_grains": 54, "lattice_thermal_diffusivity_mm2_per_s": 1.3, "isochoric_heat_capacity_MJ_per_m3_K": 2.85, "heat_carriers": {"median_free_path_nm": 15, "median_speed_km_per_s": 2.9, "median_lifetime_ps": 5.0, "percent_of_heat_capacity_that_carries_half_the_heat": 0.8}, "frequency_below_which_heat_is_carried_cm-1": {"50%": 71, "90%": 226}, "percent_of_heat_by_frequency_cm-1": {"0 to 50": 29, "50 to 100": 34, "100 to 150": 6, "150 to 200": 18, "200 to 250": 5, "250 to 300": 2, "300 to 350": 0, "350 to 400": 2, "over 400": 4}, "percent_of_heat_by_branch": {"1": 18, "2": 19, "3": 27, "4": 1, "5": 0, "6": 2, "7 to 30": 32}, "modes_that_carry_the_most_heat": [{"branch": 3, "at": "q = (1/9, 1/9, 1/9)", "equivalent_wavevectors": 8, "frequency_cm-1": 48, "speed_km_per_s": 5.8, "lifetime_ps": 18, "percent_of_heat": 10.9}, {"branch": 3, "at": "q = (2/9, 0, 0)", "equivalent_wavevectors": 6, "frequency_cm-1": 57, "speed_km_per_s": 5.7, "lifetime_ps": 16, "percent_of_heat": 6.5}, {"branch": 1, "at": "q = (1/9, 1/9, 1/9)", "equivalent_wavevectors": 8, "frequency_cm-1": 29, "speed_km_per_s": 3.5, "lifetime_ps": 20, "percent_of_heat": 4.5}, {"branch": 2, "at": "q = (1/9, 1/9, 1/9)", "equivalent_wavevectors": 8, "frequency_cm-1": 29, "speed_km_per_s": 3.5, "lifetime_ps": 20, "percent_of_heat": 4.5}, {"branch": 3, "at": "q = (1/3, 1/9, 1/9)", "equivalent_wavevectors": 24, "frequency_cm-1": 86, "speed_km_per_s": 4.3, "lifetime_ps": 5.1, "percent_of_heat": 3.7}, {"branch": 3, "at": "q = (2/9, 2/9, 0)", "equivalent_wavevectors": 12, "frequency_cm-1": 75, "speed_km_per_s": 4.9, "lifetime_ps": 6.4, "percent_of_heat": 3.2}, {"branch": 1, "at": "q = (1/3, 1/9, 1/9)", "equivalent_wavevectors": 24, "frequency_cm-1": 50, "speed_km_per_s": 2.9, "lifetime_ps": 9.3, "percent_of_heat": 3.0}, {"branch": 2, "at": "q = (1/3, 1/9, 1/9)", "equivalent_wavevectors": 24, "frequency_cm-1": 51, "speed_km_per_s": 2.9, "lifetime_ps": 9.4, "percent_of_heat": 3.0}], "heat_capacity_weighted_anharmonic_linewidth_percent_of_frequency": 3.8, "cubic_forces_at_classical_thermal_displacements_percent_of_harmonic": 22, "four_phonon_percent_of_heat_carrying_phonons_scattering": 16, "tunnelling_percent_of_conductivity": 11}, "ground_state": {"method": "r²SCAN+U", "program": "dft", "energy_above_hull_meV_per_atom": 13, "magnetic_order": "antiferromagnetic"}, "notes_on_the_results": {"notes": ["The forces are those of the antiferromagnetic state that was calculated, at 0 K. Its spins then have less symmetry than the crystal, so the fit averages the force constants over their domains, and misses the harmonic forces by 1.5%. Heat that the spins carry is left out, and so is their scattering of phonons. That scattering would lower the lattice's part, above all where the spins are disordered. In our test at 300 K, MnF₂, MnO and MnTe, and NiO and Fe₂O₃ with a U, came out at 0.7 to 1.4 times their measured conductivities, but Cr₂O₃ at 3.4 times.", "The conductivity would be 19% higher without four-phonon scattering, and unchanged in the relaxation-time approximation.", "Our own correction for the longest sound waves, which phono3py's mesh samples poorly, gives 13% of the conductivity.", "The grains' walls are taken to scatter every phonon. The conductivity in grains includes 0.40 W/(m K) of tunnelling, which was calculated again with the walls' scattering added to the modes' widths.", "Tunnelling isn't calculated again for the mean values without four-phonon scattering and with one isotope of each element, but is held at 0.40 W/(m K).", "By the fitted force constants, the lowest optical mode at Γ is 118 cm⁻¹, with 100% of its kinetic energy on Ba; and the lowest mode of the waves that double the cell, at L, is 88 cm⁻¹, moving the atoms mostly across the wavevector, with 85% of its kinetic energy on Ba and 12% on Y. A mode can be low because its atoms are heavy, so these shares needn't show which atom is held most loosely.", "A separate calculation of its harmonic spectrum, by frozen waves, found no imaginary mode at its own wavevectors.", "The remaining notes are on the crystal's structure and ground state.", "In rougher runs, whose k-points may differ, another magnetic order lies only 0.7 meV per Fe above the one that is given, and has a gap in r²SCAN+U that is about 0.5 eV wider."]}, "run_times": {"this_property": ["Drawing of randomly displaced supercells: 1 s on 4 vCPUs (AMD EPYC).", "r²SCAN+U single point, 30 runs (spin-polarised): from 19 s (60 atoms, 2×2×2 k-mesh) to 80 s (100 atoms, 12 k-points) on 16 vCPUs (AMD EPYC), summing to 19 min.", "PBEsol+U single point, 2 runs (20 atoms, spin-polarised): 11 s (36 k-points) and 22 s (150 k-points) on 4 vCPUs (AMD EPYC).", "PBEsol+U single point (20 atoms, 256 k-points, spin-polarised): 14 s on 16 vCPUs (AMD EPYC).", "PBEsol+U relaxation (20 atoms, 64 k-points, spin-polarised, 5 steps): 9 s on 16 vCPUs (AMD EPYC).", "PBEsol+U single point with band energies (20 atoms, 150 k-points, bands at 63 k-points, spin-polarised): 15 s on 16 vCPUs (AMD EPYC).", "PBEsol+U single point with band energies (20 atoms, 150 k-points, bands at 6 k-points, spin-polarised): 23 s on 4 vCPUs (AMD EPYC).", "PBEsol+U DFPT permittivity and Born charges with their ground state (20 atoms, 96 k-points, 245-point k-mesh for the density and further k-points of its own for the field's response, spin-polarised): 1.9 min on 16 vCPUs (AMD EPYC).", "phono3py and FourPhonon, phonon Boltzmann transport with three-phonon scattering and randomly sampled four-phonon processes, after a fit of force constants to given forces (10 atoms, 729 three-phonon q-points): 43 s on 16 vCPUs (AMD EPYC).", "Together these used 6.0 vCPU-hours."]}}